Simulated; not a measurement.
{"formula": "BaSr2O3", "space_group": "Immm", "property": "Seebeck coefficient against doping and temperature", "of": {"carriers": "holes"}, "method": {"name": "Boltzmann equation at a constant relaxation time, on r²SCAN's bands with spin–orbit coupling", "program": "The DFT code and BoltzTraP2 26.3.1", "known_error": "In our only tests with gaps over 1 eV in r²SCAN, on three oxides and TiCoSb, whose gaps reach 2.2 eV, it fell short of all 14 measured coefficients, typically by a third."}, "notes": ["BoltzTraP2 interpolated the bands from 428 k-points that symmetry leaves distinct, and misses further points near the edges by about 1 meV.", "Each mass is that of one parabolic band with as many holes and the same conductivity or Seebeck coefficient.", "While one sign of carrier conducts, the coefficient depends on how the relaxation time changes with energy, and not on its length. The second set of values has scattering in proportion to the density of states, which in doped crystals missed measurements by more, nearly always falling short, and sometimes had the wrong sign.", "The highest power factor is sought among the dopings of 10¹⁷ to 10²¹ per cm³ that give the coefficient the carriers' own sign, and leave the Fermi level within 0.5 eV of the gap.", "Doping only moves the Fermi level in the static crystal's bands, which is crude at 10²¹ per cm³. Phonon drag and polarons are left out, and whether the crystal can be so doped or so heated isn't calculated.", "The remaining notes are on the crystal's structure and ground state.", "The gap in r²SCAN is typically 20 to 30% too narrow, by our tests."], "caution": "Some of these results are doubtful; see the notes after them.", "structure": {"cell": {"a": 3.726, "b": 5.301, "c": 11.267}, "sites": [["Ba", "2a", 0, 0, 0], ["Sr", "4i", 0, 0, 0.3316], ["O", "2d", 0.5, 0, 0.5], ["O", "4j", 0.5, 0, 0.1783]], "relaxed_in": "r²SCAN", "starting_structure": "a calculated one from the Alexandria database"}, "values": {"net_doping_per_cm3": [1e+18, 1e+19, 1e+20, 1e+21], "seebeck_coefficient_microvolt_per_K": {"300 K": [728, 529, 331, 131], "600 K": [767, 568, 369, 164], "900 K": [785, 587, 388, 184]}, "seebeck_coefficient_with_scattering_by_density_of_states_microvolt_per_K": {"300 K": [736, 538, 343, 162], "600 K": [794, 595, 396, 192], "900 K": [802, 603, 404, 196]}, "seebeck_coefficient_by_axis_microvolt_per_K": {"a": {"300 K": [648, 450, 251, 46], "600 K": [732, 537, 341, 180], "900 K": [957, 760, 567, 416]}, "b": {"300 K": [728, 530, 332, 131], "600 K": [767, 568, 369, 164], "900 K": [783, 584, 385, 180]}, "c": {"300 K": [684, 486, 290, 94], "600 K": [904, 720, 528, 393], "900 K": [1120, 924, 726, 525]}}, "conductivity_over_relaxation_time_1e18_per_ohm_m_s": {"300 K": [0.028, 0.28, 2.8, 28], "600 K": [0.027, 0.27, 2.7, 27], "900 K": [0.026, 0.26, 2.6, 25]}, "conductivity_over_relaxation_time_by_axis_1e18_per_ohm_m_s": {"a": {"300 K": [0.00066, 0.0066, 0.062, 0.35], "600 K": [0.00037, 0.0037, 0.036, 0.27], "900 K": [0.00047, 0.0047, 0.047, 0.5]}, "b": {"300 K": [0.083, 0.83, 8.3, 83], "600 K": [0.081, 0.81, 8.1, 80], "900 K": [0.076, 0.76, 7.6, 74]}, "c": {"300 K": [7.1e-05, 0.00071, 0.0069, 0.054], "600 K": [7.2e-05, 0.00073, 0.0073, 0.079], "900 K": [0.00025, 0.0025, 0.026, 0.33]}}, "fermi_level_below_the_valence_band_top_eV": {"300 K": [-0.16, -0.1, -0.04, 0.04], "600 K": [-0.36, -0.24, -0.12, 0.02], "900 K": [-0.57, -0.39, -0.21, -0.01]}, "conductivity_mass_in_electron_masses": {"300 K": [1.0, 1.0, 1.0, 1.0], "600 K": [1.0, 1.0, 1.0, 1.1], "900 K": [1.1, 1.1, 1.1, 1.1]}, "seebeck_mass_in_electron_masses": {"300 K": [6.1, 6.1, 6.0, 5.1], "600 K": [4.1, 4.1, 4.1, 3.5], "900 K": [3.2, 3.2, 3.1, 2.8]}, "highest_power_factor_over_relaxation_time_1e10_W_per_m_K2_s": {"300 K": 52, "600 K": 74, "900 K": 84}, "doping_at_that_power_factor_per_cm3": {"300 K": 6e+20, "600 K": 8e+20, "900 K": 9e+20}, "seebeck_coefficient_at_that_power_factor_microvolt_per_K": {"300 K": 175, "600 K": 186, "900 K": 191}, "gap_of_these_bands_eV": 2.92}, "ground_state": {"method": "r²SCAN", "program": "dft", "energy_above_hull_meV_per_atom": 25, "magnetic_order": "none"}, "notes_on_the_results": {"notes": ["The bands have a gap of 2.92 eV, against a gap of 2.94 eV without spin–orbit coupling.", "Within 0.3 eV of their top, the valence bands have maxima at the zone-boundary point k = (0.5, 0, 0.5) (one valley). Here k is in the reciprocal axes of the conventional cell. Valleys with a barrier of under 15 meV between them count as one.", "The values without an axis are for grains of all orientations side by side. It can conduct under 5% as well along a and along c as it does at best, so the coefficient there is of little use."]}, "run_times": {"this_property": ["r²SCAN+SOC single point with band energies, 3 runs (6 atoms, 72 k-points): from 8 s (bands at 65 k-points) to 13 s (bands at 252 k-points) on 16 vCPUs (AMD EPYC), summing to 29 s.", "BoltzTraP2, band interpolation and Boltzmann transport (6 atoms, 9 bands, 428 irreducible k-points): 11 s on 4 vCPUs (Intel Xeon).", "BoltzTraP2, band interpolation and search for valleys (6 atoms, 9 bands, 428 irreducible k-points): 6 s on 4 vCPUs (AMD EPYC).", "Together these used 8.9 vCPU-minutes."]}}